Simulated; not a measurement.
{"formula": "Na3FeO3", "space_group": "Cc", "property": "relaxed structure and formation energy", "method": {"name": "r²SCAN+U (U = 2.5 eV on Fe)", "program": "dft", "known_error": "On oxides and halides with a U in our tests, it missed measured formation enthalpies by 0.03 eV per atom and volumes by 1% on average. Its competing phases and elements may have used any of our builds. Put on one zero, their energies agreed within 0.13 meV per atom in nine of ten, but about one magnetic run in fifty ended in another state."}, "notes": ["A learned potential took the relaxation's first steps, and DFT finished it. No distortion of lower symmetry was looked for, except any that an order of spins or orbitals brings, so the crystal may be unstable against one.", "The hull is built from a list of measured and predicted phases of these elements, in the same method. Most of those were relaxed by a learned potential and then loosely by DFT, which in a few left the potential's cell as it was.", "The energies of the metals with a U, and of O₂, F₂ and Cl₂, each have a shift that is fitted to measured formation enthalpies.", "A label such as Na1 counts that element's sites, in the structure's order.", "The formation energy is relative to bcc Na, Fe's fitted energy and O₂'s fitted energy.", "A real form can lie above another if it is made at high pressure or temperature. DFT can also misrank two forms, as r²SCAN puts rutile above anatase, and hcp Co above bcc.", "In our tests on oxides, the gap in r²SCAN with a U missed measured ones by 0.5 eV on average, and was about as often too wide as too narrow.", "r²SCAN+U can choose the wrong magnetic order, or give one to a crystal that really has none."], "values": {"formation_energy_eV_per_atom": -1.688, "energy_above_hull_meV_per_atom": 7, "band_gap_eV": 2.72, "gap_is_direct": false, "least_direct_gap_eV": 2.78, "density_g_per_cm3": 3.0, "volume_Å3_per_atom": 13.67, "magnetic_order": "ferrimagnetic", "kind_of_order_is_decided_in_this_method": true, "net_moment_μB_per_formula_unit": 0.0, "dimensions_of_bonding": 3, "is_polar": true, "nearest_neighbours_Å": {"Fe–O": 1.85, "Na–O": 2.22}, "neighbours": {"Na1 and Na5": "5 O at 2.25 to 2.70 Å [more O from 3.20 Å]", "Na2": "5 O (4 at 2.22 to 2.41 and 1 at 3.11 Å), 4 Na (1 at 2.87, 1 at 2.89 and 2 at 3.09 Å) and 2 Fe at 3.09 and 3.11 Å [1 more O at 3.68 Å]", "Na3": "4 O at 2.33 to 2.46 Å [NaO₄, with angles of 78 to 140°]", "Na4": "4 O at 2.28 to 2.42 Å [NaO₄, with angles of 79 to 131°]", "Na6": "6 O (4 at 2.35 to 2.45 and 2 at 3.13 to 3.20 Å), 2 Fe at 2.87 and 2.97 Å and 1 Na at 3.02 Å [2 more O at 3.66 to 3.69 Å]", "Fe1 and Fe2": "4 O at 1.85 to 1.92 Å [FeO₄ tetrahedron, angles 106 to 114°]", "O1, O2, O4 and O5": "1 Fe at 1.85 to 1.87 Å and 5 Na at 2.22 to 2.61 Å", "O3": "2 Fe at 1.90 and 1.92 Å (143° apart) and 4 Na (3 at 2.33 to 2.62 and 1 at 3.13 Å)", "O6": "2 Fe at 1.90 and 1.91 Å (131° apart) and 5 Na (3 at 2.35 to 2.70 and 2 at 3.11 to 3.20 Å)"}, "shortest_distances_of_other_pairs_Å": {"Na–Fe": 2.83, "Fe–Fe": 3.47}, "lowest_mixture_of_other_formulas": [{"formula": "Na7Fe3O8", "space_group": "P-1", "share_of_atoms": 0.514, "formation_energy_eV_per_atom": -1.717, "structure_is_from": "the Materials Project"}, {"formula": "Na8Fe2O7", "space_group": "P2_1/c", "share_of_atoms": 0.486, "formation_energy_eV_per_atom": -1.653, "structure_is_from": "the Materials Project"}], "energy_above_that_mixture_meV_per_atom": -2}, "measured": ["Measured at an unlisted temperature: a = 13.315 Å, b = 10.750 Å, c = 6.174 Å and β = 117.11° (Solid State Sciences 8, 19, 2006; COD 1528889). The relaxed volume is 2.6% smaller. In the measured cell, the relaxed fractional coordinates put every atom within 0.08 Å of its measured place.", "Measured: volume 14.05 Å³/atom (diffraction)."], "structure": {"cell": {"a": 13.175, "b": 10.675, "c": 6.1, "beta": 116.8}, "sites": [["Na", "4a", 0, 0.0248, 0], ["Na", "4a", 0.0176, 0.4777, 0.4135], ["Na", "4a", 0.1231, 0.2899, 0.881], ["Na", "4a", 0.2524, 0.0444, 0.9303], ["Na", "4a", 0.2616, 0.4727, 0.6589], ["Na", "4a", 0.3627, 0.2361, 0.3667], ["Fe", "4a", 0.1334, 0.2383, 0.3487], ["Fe", "4a", 0.3881, 0.2632, 0.9256], ["O", "4a", 0.1417, 0.4022, 0.2495], ["O", "4a", 0.1804, 0.1258, 0.1767], ["O", "4a", 0.2339, 0.2315, 0.69], ["O", "4a", 0.3851, 0.3991, 0.1103], ["O", "4a", 0.438, 0.1236, 0.128], ["O", "4a", 0.4802, 0.3041, 0.7692]], "relaxed_in": "r²SCAN+U (U = 2.5 eV on Fe)", "before_relaxation": {"source": "a measured one from the Crystallography Open Database", "space_group": "Cc", "cell": {"a": 13.315, "b": 10.75, "c": 6.174, "beta": 117.11}, "sites": [["Na", "4a", 0, 0.0217, 0], ["Na", "4a", 0.0161, 0.4781, 0.4186], ["Na", "4a", 0.1192, 0.2872, 0.8792], ["Na", "4a", 0.2498, 0.0408, 0.9414], ["Na", "4a", 0.2603, 0.4745, 0.6587], ["Na", "4a", 0.3605, 0.2367, 0.3743], ["Fe", "4a", 0.1312, 0.2393, 0.3513], ["Fe", "4a", 0.3847, 0.261, 0.9287], ["O", "4a", 0.1422, 0.4022, 0.2531], ["O", "4a", 0.1763, 0.125, 0.1796], ["O", "4a", 0.2315, 0.2297, 0.6883], ["O", "4a", 0.3834, 0.3966, 0.1102], ["O", "4a", 0.4337, 0.1218, 0.1279], ["O", "4a", 0.4778, 0.2975, 0.7764]]}}, "notes_on_the_results": {"notes": ["Through its 4 to 6 O, each Na shares a face with 0 to 1 Fe, edges with 2 to 6 Na and 1 to 2 Fe, and corners with 9 to 13 Na (Na–O–Na 82 to 178°) and 1 to 3 Fe. Through its 4 O, Fe1 shares a face with 1 Na, edges with 4 Na, and corners with 8 Na and 2 Fe (Fe–O–Fe 131 to 143°). Through its 4 O, Fe2 shares edges with 6 Na, and corners with 6 Na and 2 Fe (Fe–O–Fe 131 to 143°).", "The crystal lies 7 meV per atom above another structure of this formula, a measured one (COD 1534968) in space group P2_1/c. That structure has a formation energy of −1.695 eV per atom and 13.5 Å³ per atom, and is listed with 28 atoms in its primitive cell. On its own mesh of k-points, that structure's gap is 2.8 eV in r²SCAN+U (a full calculation may find another magnetic order, and a gap that differs by about 1 eV).", "Its opposed Fe moments are equal, as in an antiferromagnet, and it counts as ferrimagnetic only because no symmetry relates their sites.", "Occupations of the d shells' natural orbitals, out of 1 for each spin, with U = 2.5 eV on Fe: Fe1, majority 1.00 × 2, 0.99 × 3 and minority 0.24, 0.23, 0.21, 0.14 × 2; Fe2, majority 1.00 × 2, 0.99 × 3 and minority 0.25, 0.23, 0.21, 0.15, 0.14.", "The band gap runs from the top of the valence bands at a point near k = (0, 0.67, 0) in the spin of the negative moments to the bottom of the conduction bands at Γ in the other. The least direct gap within one spin lies at Γ. Here k is in the reciprocal axes of the conventional cell."]}, "run_times": {"relaxation_and_ground_state": ["The learned potential PET-OMat, first guess at the structure, which DFT may not use (28 atoms): 11 s on 4 vCPUs (Intel Xeon).", "r²SCAN+U single point, 4 runs (28 atoms): from 25 s (30 k-points, light settings) to 93 s (30 k-points, spin-polarised) on 4 vCPUs, summing to 4.1 min.", "r²SCAN+U single point, 16 runs (spin-polarised): from 11 s (28 atoms, 30 k-points, light settings) to 1.7 min (56 atoms, 72 k-points) on 16 vCPUs (AMD EPYC), summing to 5.5 min.", "r²SCAN+U single point (28 atoms, 144 k-points, spin-polarised): 4 s on one H100 GPU.", "r²SCAN+U relaxation (28 atoms, 30 k-points, spin-polarised, 5 steps): 4.0 min on 4 vCPUs (AMD EPYC 7R43).", "r²SCAN+U relaxation, 2 runs (spin-polarised, 5 steps): 5 s (28 atoms, 30 k-points) and 6 s (56 atoms, 18 k-points) on one H100 GPU.", "r²SCAN+U single point with band energies (28 atoms, 144 k-points, bands at 68 k-points, spin-polarised): 5 s on one H100 GPU.", "r²SCAN+U single point with band energies (28 atoms, 144 k-points, bands at 20 k-points, spin-polarised): 52 s on 16 vCPUs (AMD EPYC).", "Together these used 2.2 vCPU-hours and 20 s of an H100."]}}